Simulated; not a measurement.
{"formula": "LaCeH2Se2", "space_group": "P-6m2", "property": "effective masses", "method": {"name": "r²SCAN without spin–orbit coupling or phonons, as the bare bands' conductivity masses, averaged over each edge's carriers at 300 K", "program": "The DFT code and BoltzTraP2 26.3.1", "known_error": "We have no test on magnets or on bands as narrow as its holes', whose masses depend strongly on the functional, and whose real carriers often hop as small polarons."}, "notes": ["A carrier's mass is the harmonic mean over directions.", "The distance to the next band is the least at one k-point, among the states within 0.1 eV of the edge.", "The masses are averaged over magnetic domains.", "The moments are held in their order, which a real crystal may have lost at 300 K. Another order, even of nearly the same energy, can halve or double a heavy mass.", "Values are capped at 50 mₑ. A heavier mass is only rough, and the interpolation's noise can make it far too light.", "The magnetic cell is 4 times as large as the crystal's primitive cell. That folds the bands, so the next band can be the same one, brought from another wavevector.", "The remaining notes are on the crystal's structure and ground state.", "r²SCAN leaves the 4f electron of trivalent Ce at the Fermi level, which can make an insulator a metal. A partly filled 4f shell has several states in r²SCAN, and a calculation can end in one that is up to 0.1 eV per atom above the lowest.", "Beside the open 4f shell of trivalent Ce, Eu or Yb, the gap in r²SCAN usually opens at the 4f levels, and was 4 to 8 times too narrow in our tests on five oxides.", "r²SCAN can choose the wrong magnetic order, or give one to a crystal that really has none."], "caution": "Some of these results are doubtful; see the notes after them.", "values": {"electron_mass_mₑ": 1.4, "electron_masses_by_direction_mₑ": {"in the ab plane": 1.6, "along c": 1.1}, "electron_density_of_states_mass_mₑ": 0.98, "effective_density_of_conduction_states_at_300_K_per_cm3": 2.4e+19, "distance_to_the_next_conduction_band_of_its_spin_eV": 0.08, "hole_mass_mₑ": "over 50", "hole_masses_by_direction_mₑ": {"in the ab plane": "over 50", "along c": "over 50"}, "hole_density_of_states_mass_mₑ": 22, "effective_density_of_valence_states_at_300_K_per_cm3": 2.7e+21, "distance_to_the_next_valence_band_of_its_spin_eV": 0.0}, "structure": {"cell": {"a": 4.093, "c": 8.038}, "sites": [["La", "1a", 0, 0, 0], ["Ce", "1d", "1/3", "2/3", 0.5], ["H", "1b", 0, 0, 0.5], ["H", "1c", "1/3", "2/3", 0], ["Se", "2i", "2/3", "1/3", 0.2524]], "relaxed_in": "r²SCAN", "starting_structure": "a calculated one from the Open Quantum Materials Database"}, "ground_state": {"method": "r²SCAN", "program": "dft", "energy_above_hull_meV_per_atom": 1, "magnetic_order": "antiferromagnetic", "kind_of_order_is_decided_in_this_method": false}, "notes_on_the_results": {"notes": ["Holes: 65 mₑ in the ab plane and 420 along c, with a harmonic mean of 91. Their density-of-states mass, with all bands and valleys, is 22.4 mₑ. At the edge's own wavevector, the next band of its spin lies 0.06 eV lower. Among the states within 0.1 eV of the edge, that vertical distance falls to zero.", "HSE06 puts a band edge in another valley, so the masses may differ from these.", "The gap of these bands, 0.73 eV, is well under HSE06's, 2.61, so their edges may be other states than the real ones, or have other shapes.", "The conduction band may be cerium's 4f, which r²SCAN misplaces.", "The remaining notes are on the crystal's structure and ground state.", "The magnetic order is undecided, since the states that were compared may fill their orbitals differently."]}, "run_times": {"this_property": ["r²SCAN single point with band energies, 5 runs (24 atoms, 96 k-points, spin-polarised): from 2.9 min (bands at 30 k-points) to 16 min (bands at 320 k-points) on 16 vCPUs, summing to 35 min.", "BoltzTraP2, band interpolation and Boltzmann transport (24 atoms, 18 bands, 114 irreducible k-points): 5 s on 4 vCPUs (Intel Xeon).", "Together these used 9.3 vCPU-hours."]}}